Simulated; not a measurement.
{"formula": "Ca(H2PO2)2", "space_group": "C2/c", "property": "Bader charges", "method": {"name": "r²SCAN+rVV10, with Bader's analysis of the density", "program": "our DFT code", "known_error": "In our tests on over 100 crystals, our DFT code's and VASP's mean charges of an element differed by 0.01 e in the median, and by about 0.3 e at most, in perchlorates, where our DFT code's match a calculation with all the electrons."}, "notes": ["A Bader charge is not an oxidation state: in a salt it's usually smaller, and in an alloy it also counts how the atoms share the space.", "Our own script averages the atoms' charges, and gives any maximum of the density on a bond between two like atoms of a non-metal or metalloid to those atoms.", "The remaining notes are on the crystal's structure and ground state.", "The gap in r²SCAN+rVV10 is typically 20 to 30% too narrow, by our tests."], "structure": {"cell": {"a": 14.968, "b": 5.665, "c": 6.483, "beta": 102.4}, "sites": [["Ca", "4e", 0, 0.1712, 0.25], ["H", "8f", 0.1735, 0.2211, 0.9357], ["H", "8f", 0.2239, 0.3104, 0.6473], ["P", "8f", 0.1439, 0.3113, 0.7296], ["O", "8f", 0.0768, 0.1326, 0.6075], ["O", "8f", 0.1114, 0.439, 0.2406]], "relaxed_in": "r²SCAN+rVV10", "starting_structure": "a calculated one from the Materials Project"}, "values": {"mean_charges_e": {"Ca": 1.67, "H": -0.58, "P": 3.44, "O": -1.56}, "mean_basin_volumes_Å3": {"Ca": 12.0, "H": 10.0, "P": 4.8, "O": 18.1}}, "ground_state": {"method": "r²SCAN+rVV10", "program": "our DFT code", "energy_above_hull_meV_per_atom": 52, "magnetic_order": "none"}, "run_times": {"this_property": ["Our DFT code, r²SCAN+rVV10 single point with Bader charges (22 atoms, 162 k-points): 11 s on 16 vCPUs (AMD EPYC)."]}}